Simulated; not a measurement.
{"formula": "TiCoIrSn", "space_group": "F-43m", "property": "Mössbauer parameters", "of": {"nucleus": "119Sn"}, "method": {"name": "r²SCAN", "program": "dft", "known_error": "In our tests its isomer shifts missed 27 measured ones by 0.12 mm/s on average, and its splittings were typically a quarter off, and too large for tin(II)."}, "notes": ["The parameters are for atoms at rest. Velocities are for the γ ray of 23.87 keV.", "The hyperfine field rests on the calculated magnetic order, leaves out its orbital and dipolar parts, and isn't given as a value. At Sb in Pd₂MnSb it was 15% too large (Phys. Rev. C 13, OSTI 7362589).", "The isomer shift is against CaSnO₃ or SnO₂, from the density at the nucleus by a straight line that is fitted to the measured shifts of 27 sites. How well it ranks similar crystals hasn't been tested.", "The values leave out spin–orbit coupling.", "The remaining notes are on the crystal's structure and ground state.", "r²SCAN puts the magnetic metals Cr, Fe and Co too low in energy beside many of their compounds, so one that has been made can seem unstable, most of all where that element is among its competing phases.", "r²SCAN can choose the wrong magnetic order, or give one to a crystal that really has none."], "caution": "The crystal's structure or ground state is in some doubt; see the notes after the results.", "values": {"sites": {"Sn": {"isomer_shift_mm_per_s": 1.08, "quadrupole_splitting_mm_per_s": 0, "contact_hyperfine_field_T": null}}}, "structure": {"cell": {"a": 6.241}, "sites": [["Ti", "4a", 0, 0, 0], ["Co", "4c", 0.25, 0.25, 0.25], ["Ir", "4d", 0.75, 0.75, 0.75], ["Sn", "4b", 0.5, 0.5, 0.5]], "relaxed_in": "r²SCAN", "starting_structure": "a calculated one from the Open Quantum Materials Database"}, "ground_state": {"method": "r²SCAN", "program": "dft", "energy_above_hull_meV_per_atom": 1, "magnetic_order": "ferromagnetic"}, "notes_on_the_results": {"notes": ["At Sn the calculation gives a contact hyperfine field of +19.1 T, counted as positive along the crystal's net spin moment.", "By Löwdin's projections, Sn's valence shell holds 1.33 s and 3.25 p electrons. These counts move charge from anions to cations, so they compare only between sites with like neighbours, and to about 0.03 electron. In a few test crystals an s electron was worth about +3.6 mm/s of shift, and a p electron −0.4.", "The remaining notes are on the crystal's structure and ground state.", "Calculated moments can open a gap as narrow as this crystal's in one that is really a metal, as r²SCAN's do in TaSe₂, though a real gap may also be wider."]}, "run_times": {"this_property": ["r²SCAN single point with electric field gradients (4 atoms, 9×9×9 k-mesh, spin-polarised): 34 s on 4 vCPUs (Intel Xeon).", "r²SCAN single point (4 atoms, 9×9×9 k-mesh, spin-polarised): 20 s on 4 vCPUs (AMD EPYC).", "Together these used 3.6 vCPU-minutes."]}}